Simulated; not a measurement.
{"formula": "La2Au4SnBi", "space_group": "P-3m1", "property": "orbital make-up of the electronic states", "method": {"name": "r²SCAN, with Löwdin's projections of the states", "program": "our DFT code", "known_error": "In our tests on 61 crystals, our DFT code and VASP agreed within 0.05 eV on a centre and 1 point on a share nine times in ten, but another choice of orbitals often changes a share by 10 to 60% of itself, and typically moves a centre by 0.1 eV, or by 0.3 for an early metal's d and 0.7 for a metal's p."}, "notes": ["Our DFT code projects the states on free atoms' orbitals, made orthogonal by Löwdin's method, and our own script averages over energy, so counts and shares are approximate.", "A shell's centre is the mean energy of the middle 80% of its filled states, over all its element's atoms, and its marks are the means around their 10% and 90% points. Its count includes its share of the bonds, so a formally empty shell has one too.", "Energies are from the Fermi level, and states are counted down to −12 eV, or −17 for La 5d, Sn 5s, Sn 5p, Bi 6s and Bi 6p. A shell may have gaps between its marks, so its centre is a mean and needn't be a level. Weight in a distant band can pull a mark far out, and the centre too.", "Densities of states are of both spins, and are converged to about 5%, except beside narrow peaks and in dips. Those at the Fermi level are averaged over about 0.1 eV, so beside a steep edge they take in its tail.", "The rest of the states lies in shells that aren't named, such as most elements' outer s, or in no orbital, as between the atoms. Most metals' empty p shells aren't projected on, so their neighbours' counts and shares take in part of that weight.", "The d shell of La is wide enough to take in part of the neighbours' states, so its weight in the filled states and at the Fermi level can be too high.", "The f shell of La is empty in the free atom, so its count is mixed in from other states, and its weight in the filled states and at the Fermi level depends much on the projection.", "These states are calculated without spin–orbit coupling, which would split Au 5d, Bi 6p and Sn 5p."], "values": {"filled_shells": {"La 5d": {"electrons_per_atom": 2.2, "centre_eV": -2.67, "lower_mark_eV": -6.3, "upper_mark_eV": -0.3}, "La 4f": {"electrons_per_atom": 0.2, "centre_eV": -2.32, "lower_mark_eV": -5.2, "upper_mark_eV": -0.2}, "Au 5d": {"electrons_per_atom": 9.6, "centre_eV": -4.56, "lower_mark_eV": -5.5, "upper_mark_eV": -3.3}, "Sn 5s": {"electrons_per_atom": 1.5, "centre_eV": -7.16, "lower_mark_eV": -8.8, "upper_mark_eV": -2.1}, "Sn 5p": {"electrons_per_atom": 3.0, "centre_eV": -2.48, "lower_mark_eV": -5.8, "upper_mark_eV": -0.3}, "Bi 6s": {"electrons_per_atom": 1.8, "centre_eV": -10.91, "lower_mark_eV": -11.5, "upper_mark_eV": -5.1}, "Bi 6p": {"electrons_per_atom": 3.6, "centre_eV": -2.74, "lower_mark_eV": -5.8, "upper_mark_eV": -0.5}}, "states_at_the_fermi_level_per_eV_per_atom": 0.38, "mean_states_per_eV_per_atom_in_ranges_from_the_fermi_level": {"−1.5 to 0 eV": 0.55, "−0.3 to 0 eV": 0.51, "0 to 0.3 eV": 0.31, "0 to 1.5 eV": 0.32}, "shares_at_the_fermi_level_percent": {"La 5d": 36, "Sn 5p": 20, "Bi 6p": 14, "Au 5d": 10, "La 4f": 5, "Sn 5s": 1, "Bi 6s": 1, "the rest": 13}, "states_at_the_fermi_level_per_eV_per_atom_of_its_element": {"La 5d": 0.55, "La 4f": 0.072, "Au 5d": 0.079, "Sn 5s": 0.044, "Sn 5p": 0.61, "Bi 6s": 0.024, "Bi 6p": 0.43}}, "structure": {"cell": {"a": 4.846, "c": 9.748}, "sites": [["La", "2d", "1/3", "2/3", 0.2497], ["Au", "2d", "1/3", "2/3", 0.614], ["Au", "2d", "1/3", "2/3", 0.9085], ["Sn", "1a", 0, 0, 0], ["Bi", "1b", 0, 0, 0.5]], "relaxed_in": "r²SCAN", "starting_structure": "a calculated one from the Open Quantum Materials Database"}, "ground_state": {"method": "r²SCAN", "program": "our DFT code", "energy_above_hull_meV_per_atom": 14, "magnetic_order": "none"}, "notes_on_the_results": {"notes": ["Within 1.5 eV of the Fermi level the density of states, per eV and atom and averaged over about 0.1 eV, is highest (0.69) at −0.55 eV. It stays above half of that from −1.23 to +0.08 eV. Within 1.5 eV of the Fermi level it is lowest (0.20) at +0.50 eV."]}, "run_times": {"this_property": ["Our DFT code, r²SCAN single point with density of states (8 atoms, 324 k-points, 1,792-point k-mesh for the density of states): 18 s on 16 vCPUs (AMD EPYC)."]}}